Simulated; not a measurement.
{"formula": "Sc5In2Te2", "space_group": "Cmce", "property": "surface energy and work function", "of": {"face": "(1 1 0)", "terminations": ["Sc, with Sc at 0.22 Å and In at 0.91 Å beneath it as cut", "Sc, with In at 0.69 Å beneath it as cut"]}, "method": {"name": "r²SCAN on a slab", "program": "dft", "known_error": "In our r²SCAN tests on four faces of Fe and Ni, work functions were 0.25 to 1.0 eV too low, and Fe's mean surface energy matched measurement; other magnets' are untested."}, "notes": ["The slab was started in the crystal's magnetic order, and no other was tried at the face.", "The surface stress is rough: in our test on one face of a metal, it went from 0.8 to 1.9 N/m with the mesh and the thickness.", "The moments are sizes, for each element's outermost atoms, however deep those lie. Each is within a sphere whose radius is about 0.4 of its atom's shortest bond, so a change in that bond at the face changes the value by that alone.", "The cut breaks 12.6 Sc–Sc (3.47 to 3.63 Å), 11.0 Sc–Te (2.98 to 3.05 Å), 9.4 Sc–In (3.00 to 3.04 Å) and 1.6 In–In (2.88 Å) bonds per nm², for the two new faces together.", "The slab's two sides differ, so its energy and stress are their means, and any pair of numbers is in the order of the terminations.", "The slab is bare and stoichiometric. A learned potential (PET-OMat) chose its cut and starting positions, from which r²SCAN relaxed it, with its middle held. A reconstruction may have been missed, and no other thickness was tried.", "The values leave out spin–orbit coupling.", "The remaining notes are on the crystal's structure and ground state.", "r²SCAN can give a metal moments that are too large, or that the real one lacks, and can choose the wrong order."], "values": {"mean_surface_energy_J_per_m2": 1.09, "work_function_eV": [3.18, 3.6], "mean_tensile_surface_stress_averaged_over_directions_N_per_m": 1.1, "outer_atoms_move_out_from_slab_middle_A": [{"Sc": -0.14}, {"Sc": -0.46}], "moment_within_spheres_of_topmost_atoms_μB": [{"Sc": 0.59}, {"Sc": 0.22}], "their_moment_within_spheres_in_the_crystal_μB": [{"Sc": 0.42}, {"Sc": 0.36}]}, "structure": {"cell": {"a": 14.63, "b": 7.7, "c": 7.691}, "sites": [["Sc", "4a", 0, 0, 0], ["Sc", "16g", 0.134, 0.1658, 0.3327], ["In", "8f", 0, 0.1329, 0.6313], ["Te", "8d", 0.2039, 0, 0]], "relaxed_in": "r²SCAN", "starting_structure": "a guess, made by putting other elements into another crystal's structure, and relaxing or resizing it with learned potentials", "slab": {"atoms": 36, "thickness_A": 13.6, "surface_cell": {"a": 7.69, "b": 8.27, "gamma": 90.0}}}, "ground_state": {"method": "r²SCAN", "program": "dft", "energy_above_hull_meV_per_atom": 8, "magnetic_order": "ferromagnetic"}, "notes_on_the_results": {"notes": ["Relaxing forms new Sc–Te bonds of 3.22 Å in place of severed ones.", "Another cut of this face gives 1.08 J/m²."]}, "run_times": {"this_property": ["The learned potential PET-OMat, first guess at the structure, which DFT may not use (18 atoms): 11 s on 4 vCPUs (AMD EPYC).", "The learned potential PET-OMat, screening and relaxations of candidate slabs, 3 runs (at most 96 atoms): from 72 s (1 face) to 3.6 min (14 faces) on 16 vCPUs, summing to 6.0 min.", "r²SCAN relaxation in a fixed cell, 5 runs (spin-polarised, cell with vacuum): from 72 s (36 atoms, 25 k-points, 4 steps) to 16 min (72 atoms, 15 k-points, 9 steps) on 16 vCPUs (AMD EPYC), summing to 27 min.", "r²SCAN single point, 8 runs (spin-polarised): from 81 s (18 atoms, 576 k-points) to 9.7 min (72 atoms, 28 k-points, cell with vacuum) on 16 vCPUs (AMD EPYC), summing to 26 min.", "Together these used 16 vCPU-hours.", "These runs were for 4 cuts of its faces together."]}}